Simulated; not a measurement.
{"formula": "Cs3Tm3PuS8", "space_group": "R-3m", "property": "refractive index and optical absorption", "method": {"name": "r²SCAN+rVV10 by independent particles, moved to HSE06's gap, without excitons, local fields, phonons or spin–orbit coupling", "program": "our DFT code", "known_error": "We have no test on magnets or with 4f electrons held in the core, and in our tests on 54 other crystals with direct gaps over 1.2 eV, it missed the refractive index measured below the gap by 3% on average."}, "notes": ["Spin–orbit coupling, which is left out, splits a partly filled f shell, and may change the gap and this spectrum markedly.", "The onsets share the error of HSE06's gap. We have no test on such magnets, and in our tests on four magnetic dioxides of actinides HSE06 missed the measured gap by 0.3 eV on average.", "Coordinates of k are in the reciprocal axes of the conventional cell.", "The remaining notes are on the crystal's structure and ground state.", "Tm is calculated as trivalent, with its 4f electrons held in the core, so their moment and levels are left out. Its PAW file is pslibrary's, regenerated with an added f projector that was set by agreement with VASP.", "Tm's empty 4f level may really lie below the conduction band, and narrow the gap.", "A partly filled 5f shell has several states in r²SCAN, and a calculation can end in one that is up to 0.1 eV per atom above the lowest, with another gap and another ranking of the magnetic orders.", "r²SCAN puts the filled 5f levels of plutonium too high and the empty ones too low, so the real gap may be much wider than r²SCAN's.", "The ground state's values with spin–orbit coupling are our DFT code's without it, plus the changes that VASP finds in r²SCAN, since our DFT code can't add it with our PAW files that hold 4f electrons in the core.", "r²SCAN+rVV10 can choose the wrong magnetic order, or give one to a crystal that really has none."], "caution": "Some of these results are doubtful; see the notes after them.", "values": {"refractive_index_at_long_wavelengths": 2.16, "electronic_permittivity": 4.66, "refractive_index_at_589_nm": 2.39, "refractive_index_at_589_nm_by_polarisation": {"across c": 2.5, "along c": 2.14}, "birefringence_at_long_wavelengths": 0.161, "birefringence_at_589_nm": 0.371, "abbe_number": null, "onset_of_direct_absorption_at_1_per_μm_eV": 2.13, "onset_above_band_gap_eV": 0.2, "onset_of_direct_absorption_at_10_per_μm_eV": 3.99, "direct_absorption_at_589_nm_per_μm": 0.28, "efficiency_of_an_ideal_solar_cell_0.5_μm_thick_by_direct_absorption_percent": 17.4}, "structure": {"cell": {"a": 7.932, "c": 24.352}, "sites": [["Cs", "9d", 0.5, 0, 0.5], ["Tm", "9e", 0.5, 0, 0], ["Pu", "3a", 0, 0, 0], ["S", "6c", 0, 0, 0.2739], ["S", "18h", 0.1664, 0.8336, 0.0593]], "relaxed_in": "r²SCAN+rVV10", "starting_structure": "a calculated one from the Alexandria database"}, "ground_state": {"method": "r²SCAN+rVV10", "program": "our DFT code", "energy_above_hull_meV_per_atom": 5, "magnetic_order_without_4f_moments": "ferromagnetic", "kind_of_order_is_decided_in_this_method": false}, "notes_on_the_results": {"notes": ["Every transition is moved up by 1.13 eV, which makes the least direct gap 2.08 eV, as in HSE06. The band gap in HSE06 is 1.93 eV, and without phonons nothing is absorbed between the two.", "The transition across r²SCAN+rVV10's least direct gap, at the zone-boundary point k = (0, 0.5, 1), is forbidden or nearly so: its Kane energy 2|p|²/m is under 0.01 eV. The first transition at that point whose mean Kane energy is 1 eV or more lies 2.22 eV higher.", "Some polarisation reaches 1 per μm at 2.12 eV, and at 3.57 eV all of them do, a spread of 1.44 eV. By axis, it is first reached at 2.12 eV across c and 3.54 eV along c.", "Up to 9 eV, the mean ε₂, smoothed by 0.1 eV, has peaks of 0.83 at 2.5 eV, 0.88 at 3.1 eV, 4.3 at 5.3 eV and 6.7 at 8.5 eV.", "Light of 589 nm lies above the direct gap, so the index there is the real part of a complex one, which we haven't tested and which can change fast with the wavelength. The mean index rises by 0.0065 from 656 to 486 nm, for an Abbe number of 214.4, which doesn't count, since the crystal absorbs at or near those wavelengths.", "Sunlight (AM1.5G) offers 16.1 mA/cm² above the band gap of 1.93 eV, of which a film 500 nm thick on a mirror, with no reflection at its front, absorbs 11.6 by direct transitions. With only the radiative loss of a perfect absorber with that gap, a film's efficiency would be 17.4%. That is as uncertain as the absorption near the edge.", "The shift exceeds the gap that it corrects, so the strength of the absorption near the edge is uncertain. Where that absorption is strong, the index is uncertain too, even at long wavelengths. In a magnet one shift for all transitions is crude, and those within an ion's own shell, which colour many such crystals, are missing. Its magnetic order, with its orbitals, has less symmetry than the given structure, and so adds to any difference between polarisations. Domains, or warmth, would average that part out. With Pu, spin–orbit coupling could lower the edge by anything from almost nothing to about 1.2 eV, and no value from this spectrum is corrected for that. If p, d or f levels of Pu form a band edge, spin–orbit coupling mixes them, which can brighten a weak or forbidden transition, though not one that parity forbids, and can shrink the spread between polarisations. The 4f electrons of Tm are held in the core, so every transition from or to them is missing, and the real crystal can absorb light below these onsets. r²SCAN+rVV10 misplaces the f levels of Pu, so the transitions from or to them are unreliable.", "The order of its spins splits polarisations that the given structure makes alike, so the spread of the onsets is unsure, and the birefringence may owe something to that order.", "The remaining notes are on the crystal's structure and ground state.", "The ground state's moments on plutonium are the spins alone, without the orbital moments that spin–orbit coupling brings. The real moments on plutonium, and their order, may be quite different, or they may vanish.", "The magnetic order is undecided, since the lowest states are too close to rank with confidence.", "The gap depends on the order: in r²SCAN+rVV10 and on the same k-points, another state, with opposed spins and no net moment, has a gap that is 0.14 eV wider.", "The ground state's band edges weren't searched for again with spin–orbit coupling, so its gap with that may be too wide."]}, "run_times": {"this_property": ["Our DFT code, HSE06 single point with band energies, 2 runs (15 atoms, 16 k-points, bands at 4 k-points, spin-polarised): 6.2 to 7.0 min each on 16 vCPUs (AMD EPYC).", "Our DFT code, PBEsol+U single point, 3 runs (15 atoms, 9 k-points, spin-polarised): 6 to 42 s each on 4 vCPUs (AMD EPYC), summing to 81 s.", "Our DFT code, PBEsol+U search for the lowest filling of the orbitals (15 atoms, 9 k-points, spin-polarised, light settings): 58 s on 4 vCPUs (AMD EPYC).", "Our DFT code, r²SCAN+rVV10 single point with independent-particle optics, 2 runs (15 atoms, 96 k-points, spin-polarised): 57 s (1 k-point for the optics, 51 empty bands) and 8.1 min (105 empty bands, k·p interpolation between the k-points) on 16 vCPUs (AMD EPYC).", "Together these used 6.1 vCPU-hours."]}}